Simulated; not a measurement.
{"step": "Al(CH3)2Cl* → Al(CH3)2* + Cl*", "covered_by": "CH3*, 12 in the cell, or 8.8 a nm²", "face": "γ-TiAl(110)", "about": "Part of a network of reactions for the thermal atomic layer deposition of TiAl on itself. The slab was cut from the crystal at rev-vdW-DF2's lattice (a = 2.808, c = 4.064 Å), and is 8.4 Å thick, with its lowest 57% of atoms held and Al outermost. Its indices are those of the usual four-atom cell, whose a is √2 times that one. In rev-vdW-DF2 it had the lowest surface energy, by only 1 to 3%, of 8 endings of 5 low-index faces that aren't polar, each in its smallest cell, at chemical potentials midway between those of the film's equilibria with its two neighbouring solids. In rev-vdW-DF2's tests of this slab with Cl, CO and an adatom, a finer k-mesh than the energies' moved an energy of adsorption by up to 0.02 eV (1.3%), a wider cell (where the site was the same) by 0.02 eV (1.4%), and more held layers by 0.09 eV (6.0%), where the percentages are of those energies' mean size. The film is taken to be this form of the crystal, though it may grow in another, or be amorphous. The clean slab has no moment in rev-vdW-DF2, but r²SCAN+rVV10 has a magnetic state that is 5 meV an atom lower, which isn't used.", "method": "Plane-wave PAW DFT in our DFT code. rev-vdW-DF2 made the structures and vibrations, from starts that learned potentials proposed, and r²SCAN+rVV10, optB88-vdW and RPBE are single points on those structures. optB88-vdW is close kin to rev-vdW-DF2, so their agreement shows little. RPBE has no dispersion, so it binds large fragments too weakly, to the slab and to each other. A star marks what is adsorbed. Energies are electronic, with no zero-point energy unless they say so. PET-MAD ran with D3 dispersion. The slab is Al48Ti36, with its lowest 48 atoms held, in a cell of 1.37 nm² by 25 Å, with a dipole correction. Its k-mesh is 2×2 shifted for structures and 3×3 for energies, which are extrapolated from a Gaussian smearing of 0.2 eV. Each energy had a search for lower electronic states. rev-vdW-DF2's also tested for a magnet, and the other methods have spin only where it found one. In a bond or a structure the slab's atoms are marked (s) and the layer's (l), and z is from the slab's highest atom under the layer alone. Atoms count as bonded within 1.22 times the sum of their covalent radii plus 0.1 Å, and hollows of different stacking aren't told apart. Wavenumbers are with the slab held still, so by the reduced mass the stretch of a bond to one of its atoms is too low, by up to about half where that atom is much the lighter. The layer is held still too, so the stretch of a heavy atom's bond to one of its light atoms can be several times too low. The layer's copies are spectators, and whatever the equation names is added to them. Every structure has that same count, which stay whole on the slab but are arranged anew, and its energy is taken against the layer alone, as its own search arranged it, which needn't be the lowest way. What is added can squeeze the spectators into the rest of a small cell, which can cost more than on a wide face at this coverage. Only a metal atom that is added, bare or in a complex, may bond to spectators, and not if one of its ligands is their like. Any other bond to one counts as another species, and so as another step. Whether such a layer would form, or last at a process's temperature, isn't tested here. Each reactant and product is at its lowest found, in a cell of its own with the whole layer. But Al(CH3)2Cl* was sought by landing the free molecule, so a lower form may lie behind a barrier. A path may pass through such a form, and the values still count from the given one.", "the_layer_alone_in_rev-vdW-DF2": {"copies_by_their_bonds": {"C to 1 Al": 10, "C to 1 Al and 2 Ti; H to 1 Ti (×2)": 2}, "it_rebuilds_the_face": "It moves atoms of the slab by up to about 1.5 Å."}, "search": "The learned potential PET-MAD began 18 scans and 40 guesses with the bonds half made, tried tops in 64 further arrangements of the spectators, and refined the lowest. DFT tried 1 of its lowest paths, and a lower one may exist. Moves between sites, of the spectators too, are taken to be faster than the step.", "known_errors": ["Against 15 barriers of small molecules on Ru, Rh, Ir and NiAl, derived from measurements (three are those of functionals that match molecular beams, one of them RPBE), the mean absolute error was 0.41 eV (46% of the mean size) in rev-vdW-DF2, 0.50 (55%) in r²SCAN+rVV10, 0.35 (39%) in optB88-vdW and 0.16 (18%) in RPBE. On average rev-vdW-DF2 put the 7 from the gas 0.56 eV (77%) too low, the 5 splittings on the surface 0.29 eV (31%) too low and the 3 recombinations 0.28 eV (22%) too high. In rev-vdW-DF2, 29 differences between them of over 0.2 eV (0.87 on average) were 58% off, and 86% had the right sign. So rev-vdW-DF2 missed our pass mark (0.2 eV and 25%, with differences under 50% off and 85% right in sign). RPBE met it. Trends between faces are barely tested. No measured case had a halogen, a precursor or a large ligand, or was on Mo or a silicide.", "In all 26 whole reactions that were checked against tabulated enthalpies (of metal halides, carbonyls and RuO₄), all four methods put the way from the gaseous precursor to the film too far uphill, by a mean 1.6 to 1.9 eV a molecule (47% to 57% of the mean size). Their spread doesn't show this error, and how it's shared among the steps is unknown.", "That check is of clean faces. Among spectators only two values were checked, water's binding among O on Ru and CO's barrier to burning among O on Rh (with 0.44 of a layer, against the measured 0.5), and the mean absolute error was 0.18 eV (20% of the mean size) in rev-vdW-DF2, 0.33 (37%) in r²SCAN+rVV10, 0.18 (21%) in optB88-vdW and 0.27 (30%) in RPBE. These are too few for a pass.", "A lower arrangement may exist. A fragment that is no step's reactant has seldom had such a start.", "Of 161 random states and tops on covered faces, a search twice as long from another seed found one lower by over 0.1 eV for 29 (18%), by 1.12 eV at most, and only a higher one for 25. It found one for 1 of the 2 that had none.", "In 14 random cases with no spin in the narrower cells, VASP's r²SCAN+rVV10 gave the saddles' heights over their two ends within 0.008 eV of this program's on average (1.0% of their mean size), and 0.04 eV at worst."], "outcome": "The top is a saddle that was converged on DFT's forces, with a negative curvature along its mode. DFT relaxations from its two sides gave the structures before and after it. Those could stop at 0.05 eV/Å, so either may be a shelf and no true minimum.", "top_above_the_reactants_eV": {"covered": {"r²SCAN+rVV10": 1.25, "optB88-vdW": 1.48, "RPBE": 1.48}, "clean": {"rev-vdW-DF2": 0.2, "r²SCAN+rVV10": 0.25, "optB88-vdW": 0.21, "RPBE": 0.21}}, "top_above_the_free_molecule_eV": {"covered": {"r²SCAN+rVV10": 0.71, "optB88-vdW": 1.13, "RPBE": 2.97, "signs": "agree"}, "clean": {"rev-vdW-DF2": -1.11, "r²SCAN+rVV10": -1.24, "optB88-vdW": -1.08, "RPBE": -0.29}}, "rise_of_the_top_from_the_clean_face_eV": {"r²SCAN+rVV10": 1.95, "optB88-vdW": 2.21, "RPBE": 3.26, "signs": "agree"}, "rates": {"about": "By transition-state theory, at kT/h over the highest in free energy of the top and the two sides, with no tunnelling, diffusion or count of equivalent paths. Where two fragments meet, a constant is per site, and is to be multiplied by both coverages. The adsorbate's atoms vibrate harmonically on a rigid slab, with imaginary modes and those under 50 cm⁻¹ raised to that, which understates the entropy of what is loosely bound. They leave out the layer's own vibrations and the entropy of its arrangements. The products apart have no energy here, so no rise to them is counted.", "°C": [200, 300, 400], "forward": {"rev-vdW-DF2_zero_point_change_to_the_top_eV": -0.02, "rev-vdW-DF2_prefactor_over_the_top_at_300_°C_per_s": "5.8e+12", "log10_rate_constant_per_s": {"rev-vdW-DF2": [-0.5, 1.8, 3.5], "r²SCAN+rVV10": [-0.3, 2.0, 3.6], "optB88-vdW": [-2.8, 0.0, 1.9], "RPBE": [-2.8, 0.0, 1.9], "range": [2.5, 2.0, 1.7], "range_without_RPBE": [2.5, 2.0, 1.7]}}, "from_the_gas": {"about": "Of an ideal gas that is trapped at every collision, and then either leaves or takes this step, on 15 sites a nm². It assumes a free way to where the path begins, which may be a ready hole in the layer, so the real chance may be orders of magnitude lower.", "collisions_per_site_and_s_at_10_Pa": [8400.0, 7600.0, 7000.0], "log10_chance_per_collision_if_the_way_in_is_free": {"rev-vdW-DF2": [-16.6, -14.7, -13.3], "r²SCAN+rVV10": [-14.2, -12.7, -11.6], "optB88-vdW": [-18.7, -16.4, -14.8], "RPBE": [-38.3, -32.6, -28.6], "range": [24.1, 19.9, 17.0], "range_without_RPBE": [4.5, 3.7, 3.2]}}}, "in_rev-vdW-DF2": {"apart": {"Al(CH3)2Cl*": "Al to 4 Al and 1 Ti; Cl to 1 Al"}, "along_the_path": {"before": {"eV_against_the_top_on_the_structures_mesh": -0.01, "parting_Al1–Cl10_Å": 2.54, "bonded": "Al to 4 Al and 1 Ti; Cl to 1 Al"}, "top": {"eV_against_the_top_on_the_structures_mesh": 0.0, "parting_Al1–Cl10_Å": 2.81, "bonded": "Al to 4 Al and 1 Ti; Cl to 2 Al"}, "after": {"eV_against_the_top_on_the_structures_mesh": -0.02, "parting_Al1–Cl10_Å": 3.24, "bonded": "Al to 4 Al and 1 Ti; Cl to 2 Al"}}, "at_the_top": {"bonds_to_the_slab_Å": {"Al1–Ti(s)": [2.91], "Al1–Al(s)": [2.92, 2.93, 2.93, 3.02], "Cl10–Al(s)": [2.37, 2.85]}, "own_bonds_Å": {"Al1–C2": 2.01, "Al1–C6": 2.0, "Al1–Cl10": 2.81}, "bader_charge_e": -0.74, "bader_charges_e": {"Al1": 1.56, "C2": -0.69, "C6": -0.7, "Cl10": -0.84}, "work_function_eV": {"the_layer_alone": 4.75, "with_it": 4.41}, "wavenumbers_cm-1": "47 84 95 116 126 128 152 175 205 215 229 248 537 564 604 606 661 672 1166 1180 1389 1399 1404 1408 2920 2927 2989 2998 3017 3043", "to_the_nearest_spectators_Å": ["H5–H(l) 2.05", "H4–H(l) 2.14", "H9–H(l) 2.21"]}}, "notes": ["Al(CH3)2Cl* is bound differently on the clean face (Al to 4 Al and 1 Ti; C to 1 Al; Cl to 1 Al), so the two faces' values are of unlike states.", "Where a top lies below the reactants or the products, the barrier is only the rise to the higher of those.", "In RPBE the reactant lies above the free molecule at this structure, so barriers and rates from that state mean little there."], "doubts": ["Some of these results are doubtful; see the notes after them."], "notes_on_the_results": {"doubts": ["Al(CH3)2Cl*, with the layer, moves an atom of the slab by about 1.67 Å, so it doesn't simply lie on the face as that was cut.", "In rev-vdW-DF2 1 of 6 starts of Al(CH3)2Cl* didn't stay as they were. The lowest of those bonded to a spectator, or changed or pushed off one, 0.52 eV above the given state.", "On a rigid slab the saddle has no imaginary mode, so its lowest one is left out of the rates.", "The top, with the layer, moves an atom of the slab by about 1.83 Å, so it doesn't simply lie on the face as that was cut.", "The layer itself may not last. In rev-vdW-DF2 a structure of it in which one of the slab's atoms left its site lay 0.18 eV lower, and was set aside."]}, "run_times": ["a search for a fragment's layers with the learned potential PET-MAD (172 atoms): 9,040 s on 16 vCPUs (AMD EPYC).", "anneals by molecular dynamics, and relaxations with a learned potential, and not DFT (132 atoms): 129 s on one shared H100.", "relaxations with a learned potential, and not DFT (132 atoms): 3 s on one shared H100.", "rev-vdW-DF2 relaxation of a slab in our DFT code, 5 runs (132 atoms): 113 to 417 s each on 16 vCPUs (AMD EPYC).", "rev-vdW-DF2 single point on a slab in our DFT code, with a search for lower electronic states, 3 runs (132 to 142 atoms): 98 to 504 s each on 16 vCPUs (AMD EPYC, Intel Xeon).", "a search for a fragment's poses with the learned potential PET-MAD (94 atoms): 450 s on 16 vCPUs (AMD EPYC).", "a search for a step's saddles with the learned potential PET-MAD, 2 runs (94 to 142 atoms): 926 to 2,521 s each on 16 vCPUs (AMD EPYC, Intel Xeon).", "a search for a fragment's poses among spectators with the learned potential PET-MAD (142 atoms): 3,560 s on 16 vCPUs (Intel Xeon).", "rev-vdW-DF2 search for a saddle and its ends in our DFT code, with the learned potential PET-MAD choosing the steps (142 atoms): 325 s on 16 vCPUs (AMD EPYC).", "r²SCAN+rVV10 single point on a slab in our DFT code, with a search for lower electronic states, 2 runs (132 to 142 atoms): 152 to 311 s each on 16 vCPUs (AMD EPYC).", "optB88-vdW single point on a slab in our DFT code, with a search for lower electronic states, 2 runs (132 to 142 atoms): 72 to 101 s each on 16 vCPUs (AMD EPYC, Intel Xeon).", "RPBE single point on a slab in our DFT code, with a search for lower electronic states, 2 runs (132 to 142 atoms): 47 to 54 s each on 16 vCPUs (AMD EPYC).", "rev-vdW-DF2 force constants of an adsorbate by finite differences in our DFT code, 2 runs (142 atoms): 460 to 803 s each on 16 vCPUs (AMD EPYC, Intel Xeon)."]}